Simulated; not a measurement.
{"formula": "Li6WP4", "space_group": "P6_3mc", "property": "refractive index and optical absorption", "method": {"name": "r²SCAN by independent particles, moved to HSE06's gap, without excitons, local fields, phonons or spin–orbit coupling", "program": "dft", "known_error": "In our tests on 54 crystals with direct gaps over 1.2 eV, it missed the refractive index measured below the gap by 3% on average, while Abbe numbers were about a quarter too high, and absorption near the edge was often only half the measured."}, "notes": ["If p, d or f levels of W form a band edge, spin–orbit coupling mixes them, which can brighten a weak or forbidden transition, though not one that parity forbids.", "The onsets share the error of HSE06's gap. In our tests on 150 semiconductors to which it gave 1 to 4 eV, HSE06 missed the measured gap by 0.3 eV on average, and was up to about 1 eV too narrow in ionic ones.", "The remaining notes are on the crystal's structure and ground state.", "The gap in r²SCAN is typically 20 to 30% too narrow, by our tests."], "values": {"refractive_index_at_long_wavelengths": 2.97, "electronic_permittivity": 8.83, "refractive_index_at_589_nm": 4.59, "refractive_index_at_589_nm_by_polarisation": {"across c": 4.04, "along c": 5.52}, "birefringence_at_long_wavelengths": 0.207, "birefringence_at_589_nm": 1.487, "abbe_number": null, "onset_of_direct_absorption_at_1_per_μm_eV": 1.9, "onset_above_band_gap_eV": 0.14, "onset_of_direct_absorption_at_10_per_μm_eV": 1.99, "direct_absorption_at_589_nm_per_μm": 9.5, "efficiency_of_an_ideal_solar_cell_0.5_μm_thick_by_direct_absorption_percent": 23.0}, "structure": {"cell": {"a": 8.299, "c": 6.503}, "sites": [["Li", "6c", 0.1555, 0.8445, 0], ["Li", "6c", 0.4643, 0.5357, 0.3445], ["W", "2b", "1/3", "2/3", 0.7194], ["P", "2b", "1/3", "2/3", 0.0719], ["P", "6c", 0.1827, 0.8173, 0.6093]], "relaxed_in": "r²SCAN", "starting_structure": "a guess, made by putting other elements into another crystal's structure, and relaxing or resizing it with learned potentials"}, "ground_state": {"method": "r²SCAN", "program": "dft", "energy_above_hull_meV_per_atom": 9, "magnetic_order": "none"}, "notes_on_the_results": {"notes": ["Every transition is moved up by 0.27 eV, which makes the least direct gap 1.75 eV, as in HSE06. That is also its band gap.", "The transition across r²SCAN's least direct gap, at Γ, is forbidden or nearly so: its Kane energy 2|p|²/m is under 0.01 eV. The first transition at that point whose mean Kane energy is 1 eV or more lies 0.90 eV higher.", "The polarisations' onsets lie close together: their spread, from where one reaches 1 per μm to where all do, is 0.02 eV.", "Up to 9 eV, the mean ε₂, smoothed by 0.1 eV, has peaks of 14 at 2.3 eV, 8.4 at 4.6 eV, 7.7 at 5.6 eV and 6.2 at 7.6 eV.", "Light of 589 nm lies above the direct gap, so the index there is the real part of a complex one, which we haven't tested and which can change fast with the wavelength. The mean index doesn't rise from 656 nm to 486, where it is 4.01 and 3.29, so it has no Abbe number.", "Sunlight (AM1.5G) offers 20.9 mA/cm² above the band gap of 1.75 eV, of which a film 500 nm thick on a mirror, with no reflection at its front, absorbs 17.2. With only the radiative loss of a perfect absorber with that gap, a film's efficiency would be 23.0%."]}, "run_times": {"this_property": ["HSE06 single point with band energies (22 atoms, 4×4×4 k-mesh, bands at 4 k-points): 44 s on 16 vCPUs (AMD EPYC).", "r²SCAN single point with independent-particle optics (22 atoms, 80 k-points, 140 bands, k·p interpolation between the k-points): 90 s on 4 vCPUs (Intel Xeon).", "r²SCAN single point with independent-particle optics (22 atoms, 80 k-points, 1 k-point for the optics, 40 empty bands): 32 s on 4 vCPUs (Intel Xeon).", "Together these used 20 vCPU-minutes."]}}